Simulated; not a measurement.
{"material": "amorphous SiO₂/largely crystalline HfO₂ with an oxide layer of 75% Ra and 25% Dy", "family": "dipole layers between amorphous silica and largely crystalline hafnia", "design": {"dopant": "Ra", "codopant": "Dy", "share": 25}, "added_cations_1e14_per_cm2": {"Dy": 1.81, "Ra": 5.44}, "method": "Learned potentials made this structure. NEP89 quenched the two films, and PET-MAD relaxed them, and then, with every mass set to 25 u, melted the middle of the stack at 5000 K, held it at 3200 K for 4.5 ps, cooled it to 1400 K in 9 ps and then to 100 K, and relaxed it. r²SCAN in our DFT code at 500 eV (PAW, Γ point, dipole correction) then relaxed it for up to 12 steps, towards 0.12 eV/Å. Atoms tagged 0 stayed where the potentials put them, and those tagged 2 moved as one body. The undoped stacks' and crystalline oxides' values were calculated beforehand in our DFT code, with the same PAW files. A threshold shift is the vacuum step of a blank, which is the same stack with a layer of HfO₂, less this stack's. The learned potential is poor for open 4f shells, so it melted Y in place of Dy, and only the DFT relaxation tells the two apart. There Dy is trivalent, with its 4f electrons held in the core, so their levels are left out of the gap.", "check_against_measurements": "This method missed its check: for six elements, differences between mean shifts were 0.32 V off, where 0.25 was allowed and predicting no change gives 0.44. That supports a large change's direction, and not its size. The other quantities are unchecked. Measured with Dy alone, in other stacks: about −0.25 V from a 1 nm cap, of which an unknown share reached the interface (Van Elshocht et al., Journal of Vacuum Science and Technology B 27, 209, 2009). No measured shift was compared for Ra.", "limits": "There is no silicon channel, gate metal or fixed charge, and the layer was put at the interface by hand. The potentials have no explicit long-range electrostatics. PET-MAD's energies favour large dipoles more than r²SCAN's do, so it probably exaggerates differences between layers. The slab's free faces can set its gap. The melt's height is fixed by an assumed volume for each oxide, which the added thickness mostly repeats.", "note": "This is one small glass. Its step scatters from glass to glass by 0.6 to 1.2 V, depending on the layer, so only the mean of many is a prediction. A state's shares are as our DFT code divides it among the atoms, and another division would give other shares.", "caution": "Some of these results are doubtful; see the notes after them.", "zero_of_the_shifts": "The blank only adds HfO₂ to HfO₂, which should shift nothing, yet its vacuum step lies 0.26 ± 0.05 V from that of the stack with no layer, for an unknown cause. So the zero of these shifts is unsure by about that much, and those from the blank were mostly more negative than the measured ones.", "threshold_shift_of_all_cells_V": {"mean": -1.025, "standard_error": 0.08, "cells": 124, "mean_from_the_stack_with_no_layer": -0.768}, "r2SCAN": {"vacuum_step_hafnia_less_silica_eV": -0.876, "slab_gap_eV": 4.085, "highest_filled_state_shares": {"Si": 0.0, "O": 0.93, "Hf": 0.02, "Ra": 0.04, "Dy": 0.0}, "lowest_empty_state_shares": {"Si": 0.0, "O": 0.4, "Hf": 0.6, "Ra": 0.0, "Dy": 0.0}, "threshold_shift_V": -0.957, "largest_force_left_eV_per_angstrom": 0.107, "dopants": {"Dy": {"effective_coordination_number": 5.0, "oxygen_bond_angstrom": 2.25, "share_of_its_oxygens_on_Si": 0.82, "share_of_its_oxygens_on_Hf": 0.36}, "Ra": {"effective_coordination_number": 6.37, "oxygen_bond_angstrom": 2.789, "share_of_its_oxygens_on_Si": 0.39, "share_of_its_oxygens_on_Hf": 0.73}}, "Si_O_Si_bridges": 43, "oxygens_on_one_Si": 11, "O_O_bonds": 0}, "structure_from_the_learned_potentials": {"cell_angstrom": [10.5, 10.5, 30.0], "elements": "Si O O O O Si O Si O O O O O O O O Si O O O O Si Si O Si Si Si Si O O O O O O O O O Si O O O Si Si O O O Si O Si Si Si Si O O Si O O O O O O O Si Si O O Si Si O Si O O Hf O O O Hf O O Hf O Hf Hf Hf O O O Hf Hf Hf O O O O O O O O O O O Hf O Hf Hf O O O Hf Hf O Hf O Hf O O O O O Hf Hf O O O O O Hf O O O O Hf Hf O Hf O O O O O O O Hf Hf O O O Ra Ra Dy Ra O O Dy O Ra Ra O O Ra O", "tags": "11111001100110100000000001110111011111111100100110011011011010110000000121211111112121121212121212212222112111111121222221222111221221112222122211111111111111111", "positions_angstrom": [[2.609, 9.881, 10.956], [6.915, 3.438, 13.445], [7.667, 7.893, 11.925], [2.334, 8.348, 10.564], [3.966, 0.007, 10.331], [8.188, 0.898, 6.863], [1.486, 5.811, 5.214], [4.504, 10.318, 13.045], [1.642, 6.897, 12.49], [5.612, 6.841, 7.211], [10.018, 4.666, 8.474], [7.988, 3.305, 9.402], [9.767, 3.706, 11.213], [2.063, 1.444, 7.834], [9.1, 9.022, 10.201], [3.98, 1.221, 5.886], [5.26, 0.381, 6.457], [0.76, 6.857, 7.53], [5.217, 0.581, 8.057], [10.128, 4.132, 5.967], [8.543, 2.496, 7.19], [6.962, 6.324, 8.009], [1.515, 7.2, 6.124], [6.756, 0.891, 6.051], [4.861, 9.972, 9.165], [2.333, 6.77, 10.97], [9.1, 2.456, 10.31], [0.047, 7.966, 16.375], [9.312, 0.175, 5.889], [7.492, 1.22, 13.72], [6.237, 5.369, 9.201], [3.811, 6.286, 11.321], [3.102, 7.544, 6.337], [8.809, 5.309, 13.236], [5.147, 8.856, 12.606], [2.878, 10.218, 12.523], [6.294, 9.354, 9.789], [9.064, 5.096, 11.649], [1.439, 0.171, 10.205], [10.182, 1.657, 9.368], [5.997, 3.069, 11.076], [6.761, 2.037, 12.366], [1.259, 4.335, 5.928], [4.125, 8.691, 8.472], [1.618, 5.859, 9.808], [7.865, 5.227, 7.144], [2.407, 1.551, 6.204], [1.1, 7.014, 17.17], [0.533, 7.263, 13.648], [0.943, 5.465, 8.351], [9.067, 4.085, 7.223], [7.82, 9.171, 9.173], [7.704, 4.698, 15.465], [0.387, 9.993, 7.754], [9.153, 7.915, 11.405], [9.2, 7.109, 16.137], [1.448, 0.438, 5.508], [10.218, 9.304, 17.207], [6.184, 6.094, 13.596], [7.754, 7.709, 8.442], [8.125, 1.652, 11.36], [8.077, 10.421, 8.208], [6.796, 4.1, 10.151], [7.319, 4.981, 13.904], [0.643, 8.482, 5.571], [5.111, 9.277, 6.132], [0.287, 9.986, 6.13], [4.492, 8.036, 7.015], [2.027, 2.975, 5.47], [0.948, 0.635, 8.755], [1.867, 4.512, 7.431], [0.786, 8.393, 14.895], [8.456, 9.655, 23.247], [3.483, 6.13, 21.198], [4.575, 9.648, 24.733], [6.286, 4.483, 18.995], [2.551, 0.87, 20.451], [5.912, 2.715, 20.646], [0.859, 5.208, 19.976], [2.81, 6.025, 17.742], [0.488, 2.646, 20.521], [7.54, 7.904, 20.645], [0.621, 0.894, 24.344], [7.937, 2.415, 15.31], [7.341, 0.906, 22.964], [0.55, 5.914, 14.49], [8.264, 8.237, 18.888], [5.873, 0.901, 24.358], [8.266, 10.048, 17.791], [3.213, 6.139, 23.253], [4.354, 0.554, 19.679], [1.766, 9.641, 24.771], [6.682, 9.288, 16.852], [4.575, 6.143, 24.735], [8.598, 0.599, 16.045], [1.768, 6.139, 24.772], [3.417, 7.631, 18.826], [7.02, 6.155, 24.785], [1.77, 2.64, 24.771], [5.94, 6.574, 20.429], [4.625, 4.399, 22.77], [0.623, 7.892, 24.348], [4.621, 0.896, 22.772], [0.622, 4.392, 24.347], [5.898, 0.72, 20.825], [5.937, 9.144, 20.765], [4.578, 2.651, 24.727], [1.519, 4.328, 17.444], [9.669, 4.395, 20.573], [4.302, 7.872, 20.606], [3.633, 4.628, 19.046], [9.708, 0.995, 20.545], [9.812, 2.995, 15.469], [1.919, 3.564, 19.328], [9.868, 0.906, 22.76], [3.133, 2.763, 21.044], [9.873, 7.9, 22.765], [4.626, 7.891, 22.775], [9.826, 9.655, 24.718], [5.872, 4.401, 24.36], [8.458, 6.155, 23.253], [6.815, 2.489, 17.001], [7.343, 7.903, 22.967], [7.021, 2.652, 24.78], [7.018, 9.653, 24.777], [8.554, 9.737, 21.148], [4.988, 4.588, 20.551], [4.144, 6.088, 16.412], [2.094, 0.891, 22.956], [9.827, 6.15, 24.726], [0.807, 10.408, 20.235], [8.456, 2.656, 23.249], [3.211, 9.642, 23.254], [3.101, 9.472, 21.193], [7.389, 2.859, 18.914], [2.23, 1.692, 18.599], [9.87, 4.403, 22.764], [2.099, 7.89, 22.963], [7.343, 4.408, 22.969], [2.095, 4.391, 22.958], [9.324, 1.197, 18.613], [9.829, 2.651, 24.72], [5.874, 7.899, 24.362], [3.211, 2.643, 23.249], [7.487, 5.162, 11.201], [8.976, 4.139, 18.694], [8.481, 2.662, 21.027], [4.844, 0.552, 17.09], [6.66, 6.442, 17.319], [10.143, 4.996, 16.233], [7.657, 9.225, 14.262], [9.716, 6.432, 10.98], [8.663, 6.185, 21.088], [5.822, 6.983, 11.517], [5.384, 1.067, 12.46], [0.661, 7.846, 20.274], [0.74, 1.086, 16.367], [4.349, 10.27, 14.648], [10.004, 8.227, 12.777], [3.683, 7.386, 14.34], [6.968, 0.709, 19.132]]}, "structure_after_r2SCAN": {"cell_angstrom": [10.5, 10.5, 30.0], "elements": "Si O O O O Si O Si O O O O O O O O Si O O O O Si Si O Si Si Si Si O O O O O O O O O Si O O O Si Si O O O Si O Si Si Si Si O O Si O O O O O O O Si Si O O Si Si O Si O O Hf O O O Hf O O Hf O Hf Hf Hf O O O Hf Hf Hf O O O O O O O O O O O Hf O Hf Hf O O O Hf Hf O Hf O Hf O O O O O Hf Hf O O O O O Hf O O O O Hf Hf O Hf O O O O O O O Hf Hf O O O Ra Ra Dy Ra O O Dy O Ra Ra O O Ra O", "tags": "11111001100110100000000001110111011111111100100110011011011010110000000121211111112121121212121212212222112111111121222221222111221221112222122211111111111111111", "positions_angstrom": [[2.602, 9.859, 10.939], [6.95, 3.352, 13.374], [7.66, 7.85, 11.81], [2.33, 8.326, 10.539], [3.919, 0.026, 10.277], [8.188, 0.898, 6.863], [1.486, 5.811, 5.214], [4.552, 10.226, 12.978], [1.642, 6.844, 12.451], [5.612, 6.841, 7.211], [10.018, 4.666, 8.474], [7.998, 3.305, 9.357], [9.777, 3.658, 11.165], [2.063, 1.444, 7.834], [9.134, 9.005, 10.183], [3.98, 1.221, 5.886], [5.26, 0.381, 6.457], [0.76, 6.857, 7.53], [5.217, 0.581, 8.057], [10.128, 4.132, 5.967], [8.543, 2.496, 7.19], [6.962, 6.324, 8.009], [1.515, 7.2, 6.124], [6.756, 0.891, 6.051], [4.861, 9.972, 9.165], [2.342, 6.747, 10.956], [9.095, 2.433, 10.263], [0.1, 7.845, 16.336], [9.312, 0.175, 5.889], [7.518, 1.109, 13.61], [6.241, 5.349, 9.177], [3.809, 6.232, 11.272], [3.102, 7.544, 6.337], [8.834, 5.23, 13.188], [5.142, 8.769, 12.48], [2.913, 10.173, 12.496], [6.3, 9.39, 9.773], [9.079, 5.05, 11.605], [1.413, 0.15, 10.205], [10.189, 1.657, 9.316], [5.991, 3.03, 11.02], [6.772, 1.954, 12.311], [1.259, 4.335, 5.928], [4.125, 8.691, 8.472], [1.619, 5.842, 9.792], [7.865, 5.227, 7.144], [2.407, 1.551, 6.204], [1.104, 6.818, 17.113], [0.539, 7.156, 13.627], [0.943, 5.465, 8.351], [9.067, 4.085, 7.223], [7.825, 9.171, 9.19], [7.791, 4.551, 15.431], [0.387, 9.993, 7.754], [9.167, 7.869, 11.374], [9.234, 7.043, 16.038], [1.448, 0.438, 5.508], [10.355, 9.171, 17.209], [6.257, 6.012, 13.64], [7.754, 7.709, 8.442], [8.113, 1.6, 11.259], [8.077, 10.421, 8.208], [6.791, 4.069, 10.115], [7.374, 4.862, 13.894], [0.643, 8.482, 5.571], [5.111, 9.277, 6.132], [0.287, 9.986, 6.13], [4.492, 8.036, 7.015], [2.027, 2.975, 5.47], [0.948, 0.635, 8.755], [1.867, 4.512, 7.431], [0.877, 8.254, 14.869], [8.594, 9.505, 23.149], [3.629, 5.98, 21.111], [4.713, 9.498, 24.635], [6.341, 4.317, 18.831], [2.708, 0.708, 20.346], [6.042, 2.587, 20.56], [0.986, 5.079, 19.84], [2.836, 5.866, 17.691], [0.587, 2.527, 20.412], [7.668, 7.756, 20.534], [0.759, 0.743, 24.246], [8.069, 2.234, 15.219], [7.479, 0.756, 22.866], [0.56, 5.779, 14.422], [8.35, 8.115, 18.782], [6.01, 0.751, 24.26], [8.354, 9.94, 17.679], [3.351, 5.989, 23.155], [4.508, 0.374, 19.587], [1.904, 9.491, 24.674], [6.734, 9.238, 16.823], [4.713, 5.992, 24.637], [8.746, 0.421, 15.898], [1.906, 5.988, 24.674], [3.451, 7.464, 18.782], [7.158, 6.004, 24.688], [1.908, 2.49, 24.673], [6.067, 6.435, 20.267], [4.763, 4.248, 22.672], [0.761, 7.741, 24.25], [4.759, 0.746, 22.674], [0.76, 4.241, 24.249], [6.044, 0.572, 20.72], [6.072, 8.998, 20.715], [4.716, 2.5, 24.629], [1.58, 4.122, 17.337], [9.818, 4.272, 20.472], [4.426, 7.724, 20.503], [3.708, 4.461, 18.952], [9.828, 0.851, 20.431], [9.907, 2.878, 15.359], [2.01, 3.379, 19.197], [10.006, 0.755, 22.662], [3.25, 2.591, 20.957], [10.01, 7.75, 22.667], [4.763, 7.74, 22.677], [9.963, 9.504, 24.62], [6.01, 4.251, 24.262], [8.596, 6.004, 23.155], [7.001, 2.296, 16.928], [7.481, 7.752, 22.869], [7.159, 2.502, 24.682], [7.156, 9.502, 24.679], [8.694, 9.591, 21.052], [5.1, 4.441, 20.408], [4.133, 5.968, 16.353], [2.232, 0.741, 22.858], [9.965, 5.999, 24.628], [0.941, 10.297, 20.192], [8.594, 2.505, 23.151], [3.349, 9.492, 23.156], [3.234, 9.308, 21.104], [7.514, 2.737, 18.829], [2.387, 1.511, 18.501], [10.008, 4.253, 22.666], [2.237, 7.74, 22.865], [7.481, 4.258, 22.871], [2.233, 4.24, 22.86], [9.45, 1.083, 18.513], [9.967, 2.501, 24.622], [6.012, 7.748, 24.264], [3.349, 2.492, 23.151], [7.498, 5.109, 11.17], [9.074, 4.046, 18.607], [8.61, 2.536, 20.94], [4.886, 0.625, 16.994], [6.715, 6.374, 17.208], [10.174, 4.859, 16.187], [7.577, 9.084, 14.246], [9.714, 6.386, 10.922], [8.799, 6.042, 21.004], [5.831, 6.844, 11.596], [5.385, 1.003, 12.378], [0.771, 7.745, 20.131], [0.871, 0.987, 16.279], [4.479, 10.132, 14.58], [9.984, 8.125, 12.779], [3.673, 7.352, 14.325], [7.126, 0.594, 19.071]]}, "notes_on_the_results": {"known_limit": "Where our DFT code holds a lanthanide's 4f shell in the core, it uses pslibrary's PAW files with an added f projector. That projector was set by agreement with VASP, so a repeat in VASP isn't wholly independent. "}, "run_times": ["melt and quench of 2 cells with the learned potential PET-MAD, 64 runs (161 atoms): 2,037 to 5,938 s each on 4 vCPUs (AMD EPYC, Intel Xeon).", "r²SCAN relaxation in our DFT code, 127 runs (161 atoms): 320 to 2,757 s each on 16 vCPUs (AMD EPYC, Intel Xeon).", "HSE06 single point in our DFT code, 4 runs (161 atoms): 553 to 1,303 s each on 16 vCPUs (AMD EPYC, Intel Xeon)."]}